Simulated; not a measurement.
{"formula": "AgInS2", "space_group": "I-42d", "property": "large polarons", "method": {"name": "r²SCAN, by Fröhlich's model and Feynman's solution of it, from the band masses, the Born charges and the vibrations at Γ", "program": "dft", "known_error": "In our tests on six simple semiconductors and halides, the electrons' coupling lay within 20% of the value that follows from measurements in five (listed by Devreese, arXiv:cond-mat/0004497) and was half of it in CuCl (whose measured phonon we took from memory), and holes, edges of d or f bands and compounds of Pb, Bi or Po weren't tested."}, "notes": ["Spin–orbit coupling is left out. Where an edge is made of the levels of In, other than s levels, it can change that carrier's mass severalfold, and the other values change with the mass.", "Masses are in electron masses, at the polar phonons' energy from each band edge, and α is the Fröhlich coupling. The model leaves out short-range forces, which can trap a carrier whatever its α.", "The remaining notes are on the crystal's structure and ground state.", "r²SCAN puts Cu's and Ag's filled d levels too high, so such a compound's gap is typically 0.6 to 1.1 eV too narrow, and can close."], "caution": "Some of these results are doubtful; see the notes after them.", "values": {"electron_frohlich_coupling": 0.352, "electron_polaron_binding_meV": 12, "electron_polaron_mass_m_e": 0.15, "hole_frohlich_coupling": 0.737, "hole_polaron_binding_meV": 26, "hole_polaron_mass_m_e": 0.72, "mean_longitudinal_polar_phonon_meV": 34}, "structure": {"cell": {"a": 5.898, "c": 11.327}, "sites": [["Ag", "4a", 0, 0, 0], ["In", "4b", 0, 0, 0.5], ["S", "8d", 0.2619, 0.25, 0.125]], "relaxed_in": "r²SCAN", "starting_structure": "a measured one from the Crystallography Open Database"}, "ground_state": {"method": "r²SCAN", "program": "dft", "energy_above_hull_meV_per_atom": 0, "magnetic_order": "none"}, "notes_on_the_results": {"notes": ["ε∞ is 6.63 and ε₀ is 9.70, and 1/ε∞ − 1/ε₀, as a mean over directions, is 0.0477. The longitudinal polar modes that screen most lie between 27 and 42 meV.", "Electrons, at Γ: the conductivity mass is 0.14, and α uses ⟨√m⟩² = 0.13. Summed over the polar modes, α is 0.35, and with a mean phonon of 34 meV the length √(ħ/2mω) is 28.7 Å. The polaron is bound by 12.1 meV, and its mass is 0.15.", "Holes, at Γ: the conductivity mass is 0.60, and α uses ⟨√m⟩² = 0.60. Summed over the polar modes, α is 0.74, and with a mean phonon of 34 meV the length √(ħ/2mω) is 13.6 Å. The polaron is bound by 25.6 meV, and its mass is 0.72. With the band's anisotropy, the coupling adds to the polaron's mass, to first order, as α = 0.97 would in a round band. By direction and band, the masses run from about 0.15 to 1.1 or more, so one mass stands for them only roughly.", "Each band within 0.12 eV of an edge is calculated out to 0.4 Å⁻¹ from it, and interpolated smoothly between the calculated directions. The conductivity mass is from the carriers' mean squared speed in those bands, by Boltzmann's weights. Their kT is set to two fifths of the phonons' energy, so that a parabolic band's current would be carried at that energy.", "For the coupling and the range of masses, a band is taken as a parabola in each direction, which understates α and the polaron's mass where it flattens further out. Where it doesn't reach the phonons' energy, the parabola is fitted where it comes nearest to that, and is rough. In the coupling, a split-off band counts by its Boltzmann factor at 300 K, or is left out if it's over 0.04 eV away and flat in some direction. A polaron's mass is the conductivity mass times the factor that Feynman's whole solution gives for the ellipsoid that best fits its band.", "With so narrow a calculated gap, ε∞ and a light band's mass can be far off, and the polarons' values with them."]}, "run_times": {"this_property": ["r²SCAN DFPT Γ-point phonons, permittivity and Born charges with their ground state (8 atoms, 147 k-points, 256-point k-mesh for the field's response in a reduced basis): 2.9 min on 16 vCPUs (AMD EPYC).", "r²SCAN DFPT permittivity and Born charges with their ground state (8 atoms, 432 k-points, 1,344-point k-mesh for the field's response in a reduced basis): 16 min on 16 vCPUs (Intel Xeon).", "r²SCAN single point with band energies (8 atoms, 147 k-points, bands at 49 k-points): 20 s on 4 vCPUs (AMD EPYC).", "Together these used 5.0 vCPU-hours."]}}